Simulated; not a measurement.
{"formula": "Sr3CaGe2", "space_group": "Ibam", "property": "infrared spectrum", "method": {"name": "r²SCAN, from the harmonic vibrations at Γ and the Born charges", "program": "dft", "known_error": "In our tests of r²SCAN on 200 measured infrared and Raman lines of 41 crystals, half of the frequencies were within 1.6% and nine in ten within 7%, soft ones worst, but no intensity was compared with a measurement."}, "notes": ["By symmetry, the optical modes are 4Ag + 6B1g + 4B2g + 4B3g, seen in Raman spectra alone; 3B1u + 5B2u + 5B3u, seen in infrared spectra alone; and 2Au, seen in neither.", "Only a few kinds of bond are examined in naming a mode's motion, so it may also stretch others.", "The lines are at their harmonic, transverse frequencies. Stability away from Γ wasn't calculated. Intensities are areas, averaged over directions and for a mole of the formula as it's written. A relative one has the largest as 100, and is null where symmetry forbids the line. Brackets give the direction of the field that is absorbed. Only the main shares of the kinetic energy are given."], "structure": {"cell": {"a": 7.453, "b": 15.444, "c": 7.129}, "sites": [["Sr", "4a", 0, 0, 0.25], ["Sr", "8j", 0.1928, 0.3107, 0], ["Ca", "4b", 0.5, 0, 0.25], ["Ge", "8j", 0.2313, 0.6135, 0]], "relaxed_in": "r²SCAN", "starting_structure": "a calculated one from the Alexandria database"}, "values": {"infrared_active_lines": 13, "strongest_line_cm-1": 152, "its_intensity_km_per_mol": 520, "total_intensity_km_per_mol": 1576, "highest_polar_longitudinal_frequency_cm-1": 207, "lines": [{"frequency_cm-1": 34, "symmetry": "B1u (∥ c)", "relative_intensity": 42, "raman_active": false, "kinetic_energy": "Sr 71%, Ge 27%"}, {"frequency_cm-1": 43, "symmetry": "Au", "relative_intensity": null, "raman_active": false, "kinetic_energy": "Sr 98%"}, {"frequency_cm-1": 50, "symmetry": "B3u (∥ a)", "relative_intensity": 19, "raman_active": false, "kinetic_energy": "Sr 64%, Ge 27%"}, {"frequency_cm-1": 52, "symmetry": "B2g", "relative_intensity": null, "raman_active": true, "kinetic_energy": "Sr 67%, Ge 27%"}, {"frequency_cm-1": 53, "symmetry": "Ag", "relative_intensity": null, "raman_active": true, "kinetic_energy": "Sr 100%"}, {"frequency_cm-1": 67, "symmetry": "B1g", "relative_intensity": null, "raman_active": true, "kinetic_energy": "Sr 75%, Ge 24%"}, {"frequency_cm-1": 70, "symmetry": "B3g", "relative_intensity": null, "raman_active": true, "kinetic_energy": "Sr 81%, Ge 17%"}, {"frequency_cm-1": 74, "symmetry": "B2u (∥ b)", "relative_intensity": 0, "raman_active": false, "kinetic_energy": "Sr 71%, Ge 20%"}, {"frequency_cm-1": 84, "symmetry": "B3u (∥ a)", "relative_intensity": 16, "raman_active": false, "kinetic_energy": "Sr 71%, Ge 29%", "motion": "stretches Sr–Ge"}, {"frequency_cm-1": 92, "symmetry": "B1g", "relative_intensity": null, "raman_active": true, "kinetic_energy": "Sr 84%"}, {"frequency_cm-1": 93, "symmetry": "B2g", "relative_intensity": null, "raman_active": true, "kinetic_energy": "Sr 91%"}, {"frequency_cm-1": 94, "symmetry": "B3g", "relative_intensity": null, "raman_active": true, "kinetic_energy": "Sr 66%, Ge 29%"}, {"frequency_cm-1": 100, "symmetry": "B1u (∥ c)", "relative_intensity": 12, "raman_active": false, "kinetic_energy": "Sr 66%, Ca 18%, Ge 16%", "motion": "stretches Sr–Ge"}, {"frequency_cm-1": 102, "symmetry": "B3g", "relative_intensity": null, "raman_active": true, "kinetic_energy": "Ge 47%, Sr 35%, Ca 18%", "motion": "stretches Sr–Ge"}, {"frequency_cm-1": 103, "symmetry": "B1g", "relative_intensity": null, "raman_active": true, "kinetic_energy": "Ge 86%", "motion": "stretches Sr–Ge"}, {"frequency_cm-1": 108, "symmetry": "B2u (∥ b)", "relative_intensity": 1, "raman_active": false, "kinetic_energy": "Sr 71%, Ge 28%"}, {"frequency_cm-1": 114, "symmetry": "B2g", "relative_intensity": null, "raman_active": true, "kinetic_energy": "Ge 64%, Sr 35%"}, {"frequency_cm-1": 115, "symmetry": "Ag", "relative_intensity": null, "raman_active": true, "kinetic_energy": "Sr 85%, Ge 15%"}, {"frequency_cm-1": 123, "symmetry": "Au", "relative_intensity": null, "raman_active": false, "kinetic_energy": "Ge 98%"}, {"frequency_cm-1": 131, "symmetry": "B2u (∥ b)", "relative_intensity": 0, "raman_active": false, "kinetic_energy": "Ge 53%, Sr 46%", "motion": "stretches Sr–Ge"}, {"frequency_cm-1": 132, "symmetry": "Ag", "relative_intensity": null, "raman_active": true, "kinetic_energy": "Ge 98%", "motion": "stretches Sr–Ge"}, {"frequency_cm-1": 144, "symmetry": "B3u (∥ a)", "relative_intensity": 52, "raman_active": false, "kinetic_energy": "Sr 56%, Ge 42%", "motion": "stretches Sr–Ge"}, {"frequency_cm-1": 152, "symmetry": "B2u (∥ b)", "relative_intensity": 100, "raman_active": false, "kinetic_energy": "Ge 60%, Sr 40%", "motion": "stretches Sr–Ge"}, {"frequency_cm-1": 155, "symmetry": "B1g", "relative_intensity": null, "raman_active": true, "kinetic_energy": "Sr 53%, Ge 47%", "motion": "stretches Sr–Ge"}, {"frequency_cm-1": 156, "symmetry": "B3u (∥ a)", "relative_intensity": 0, "raman_active": false, "kinetic_energy": "Ge 62%, Sr 37%", "motion": "stretches Sr–Ge"}, {"frequency_cm-1": 156, "symmetry": "Ag", "relative_intensity": null, "raman_active": true, "kinetic_energy": "Ge 86%", "motion": "stretches Sr–Ge"}, {"frequency_cm-1": 163, "symmetry": "B1g", "relative_intensity": null, "raman_active": true, "kinetic_energy": "Sr 73%, Ge 26%", "motion": "stretches Sr–Ge"}, {"frequency_cm-1": 165, "symmetry": "B1u (∥ c)", "relative_intensity": 40, "raman_active": false, "kinetic_energy": "Ca 71%, Ge 25%", "motion": "stretches Ca–Ge"}, {"frequency_cm-1": 171, "symmetry": "B2g", "relative_intensity": null, "raman_active": true, "kinetic_energy": "Ca 87%", "motion": "stretches Ca–Ge"}, {"frequency_cm-1": 184, "symmetry": "B3g", "relative_intensity": null, "raman_active": true, "kinetic_energy": "Ca 76%, Sr 17%", "motion": "stretches Ca–Ge"}, {"frequency_cm-1": 195, "symmetry": "B2u (∥ b)", "relative_intensity": 7, "raman_active": false, "kinetic_energy": "Ca 81%", "motion": "stretches Ca–Ge"}, {"frequency_cm-1": 202, "symmetry": "B3u (∥ a)", "relative_intensity": 13, "raman_active": false, "kinetic_energy": "Ca 79%", "motion": "stretches Ca–Ge"}, {"frequency_cm-1": 230, "symmetry": "B1g", "relative_intensity": null, "raman_active": true, "kinetic_energy": "Ca 94%", "motion": "stretches Ca–Ge"}]}, "ground_state": {"method": "r²SCAN", "program": "dft", "energy_above_hull_meV_per_atom": 68, "magnetic_order": "none"}, "notes_on_the_results": {"notes": ["The Born charges, as means over directions and each element's atoms, are 1.95 for Sr, 1.32 for Ca and −3.58 for Ge. A line's dipole needn't follow from the mean Born charges, since their principal values run from 0.99 to 2.79 for Sr.", "The remaining notes are on the crystal's structure and ground state.", "At its size, the gap in r²SCAN is typically 20 to 40% too narrow, by our tests, and can be under half the real one."]}, "run_times": {"this_property": ["r²SCAN DFPT Γ-point phonons, permittivity and Born charges with their ground state (12 atoms, 96 k-points, 384-point k-mesh for the density and further k-points of its own for the field's response): 4.7 min on 16 vCPUs (Intel Xeon).", "r²SCAN DFPT Γ-point phonons with their ground state (12 atoms, 392 k-points): 3.4 min on 16 vCPUs (Intel Xeon).", "Together these used 2.1 vCPU-hours."]}}